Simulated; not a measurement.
{"formula": "LiBaGaF6", "space_group": "P312", "property": "band gap", "method": {"name": "HSE06, without phonons or spin–orbit coupling, but for the values that name the coupling", "program": "dft"}, "notes": ["HSE06's band edges were sought on its k-mesh, at points where the ground state's bands lie at or near their edges, and where its own levels pointed to a narrower gap. So a place that symmetry doesn't fix is usually taken from those bands, and is only rough.", "Coordinates of k are in the reciprocal axes of the conventional cell."], "values": {"band_gap_eV": 8.68, "gap_type": "indirect", "valence_top_at": "near k = (0.24, −0.08, 0.07)", "conduction_bottom_at": "Γ", "least_direct_gap_eV": 8.76, "least_direct_gap_at": "Γ", "band_gap_with_spin_orbit_eV": 8.66}, "structure": {"cell": {"a": 5.213, "c": 5.545}, "sites": [["Li", "1a", 0, 0, 0], ["Ba", "1d", "1/3", "2/3", 0.5], ["Ga", "1e", "2/3", "1/3", 0], ["F", "6l", 0.3516, 0.0578, 0.8028]], "relaxed_in": "r²SCAN", "starting_structure": "a calculated one from the Alexandria database"}, "ground_state": {"method": "r²SCAN", "program": "dft", "energy_above_hull_meV_per_atom": 14, "band_gap_eV": 7.28, "magnetic_order": "none"}, "notes_on_the_results": {"notes": ["The gap with spin–orbit coupling is HSE06's, less the 0.02 eV that the coupling takes from the gap in r²SCAN on this structure."], "on_the_method": {"known_error": "In our tests on 19 halides to which it gave over 6 eV, HSE06 was 2 eV narrower than the measured gap on average."}}, "run_times": {"this_property": ["HSE06 single point with band energies (9 atoms, 4×4×4 k-mesh, bands at 1 k-point): 12 s on 16 vCPUs (AMD EPYC).", "r²SCAN+SOC single point with band energies (9 atoms, 81 k-points, with a search for the band edges over many further k-points): 12 s on 16 vCPUs (AMD EPYC).", "Together these used 6.4 vCPU-minutes.", "Of these, the runs added for a study of the band edges with spin–orbit coupling (methods run: r²SCAN+SOC) used 3.2 vCPU-minutes.", "A calculation may also rest on runs that weren't added for it."]}}